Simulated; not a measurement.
{"title": "Infrared bands of the groups that end α-cristobalite SiO₂(101) with 4.9 Si–H per nm²", "sort": "a face's ending", "surface": "α-cristobalite SiO₂(101) with 4.9 Si–H per nm²", "series": [{"series": "faces that are ended with H", "what_changes": "the surface", "here": "α-cristobalite SiO₂(101) with 4.9 Si–H per nm²"}], "method": {"structures": "The slab was cut from the bulk crystal, with two sheets of tetrahedra. Its lowest layers are held at the bulk's places, and their cut bonds are capped with H. Its top was annealed with the learned potential PET-MAD-S 1.6, and r²SCAN+rVV10 then chose among several forms. r²SCAN+rVV10 in our DFT code relaxed the slab. The periodic cell is 12.86 by 12.86 Å at 99°, with about 10 Å of vacuum along z. For this record each method relaxed all but the 40 held atoms again, in that same cell, by our quasi-Newton optimiser on VASP's forces, to 0.015 eV/Å unless a doubt says otherwise.", "dft": "Plane-wave PAW DFT in VASP 6.6.1, with a cutoff of 520 eV, the Γ point alone, Gaussian smearing of 0.01 eV, a dipole correction, and no spin unless a note says so. A value is r²SCAN+rVV10's unless it names another method.", "vibrations": "Each method's force constants are from central differences of its forces, at ±0.03 Å, or ±0.015 Å for an H on C, N, O, F or another H. Only the atoms whose positions are listed move: the top's ending groups, and usually the atoms that hold them. The others are held in place, and atoms that a translation of the slab relates share their constants.", "bands": "A band gathers nearby modes with one assignment, and gives their summed intensity and their mean wavenumber, weighted by the intensities of r²SCAN+rVV10's modes. Another method's modes, and those with every moving H replaced by D, are matched by overlap, and left out where that is poor. Modes under 300 cm⁻¹ aren't given, nor the slab's own, nor most that are dark because like groups move out of phase. A band's coupling is the kinetic energy that the held neighbours would have as free masses, as a share of its own. It's stated from 4%, where the band is less sure, and the band is left out from 8%, or from 30% for a ligand's own motion. Some that are given still lie among the slab's own phonons, and would mix with them.", "assignments": "Our code makes the assignments, by each bond's share of the potential energy and the bends' kinetic energies. Shares are rough for bends, and for bonds in a ring or a bridge, so a name with a share under half is unsure too. “On” lists a group's bonded neighbours, and a dash says nothing of a bond's order. A force constant is the Cartesian one between the bond's two atoms, along the bond, and not a valence one.", "intensities": "An intensity is the usual double-harmonic one, per mole of cells, for only the named directions of the field. The normal one is from the slope of the whole cell's dipole, so it includes the slab's screening, and is that for a field in the vacuum. The in-plane one sums both directions, from PBEsol's Born charges by perturbation theory, with no dipole correction. These are rough on so few k-points, and what their sum misses zero by is taken off the slab's own heavy atoms. ", "anharmonicity": "“With anharmonicity” is an estimate for stretches of H, which takes each bond as a Morse oscillator whose exponent is from DFT's forces at ±0.06 Å, with one exponent for all of a carbon's H. It's rough for hydrogen-bonded groups."}, "known_errors": ["Against 27 measured bands of groups on oxides and nitrides, mostly as powders or films, r²SCAN+rVV10's wavenumbers (with anharmonicity for stretches of H, and otherwise harmonic) are a median 1.5% off, or 27 cm⁻¹, with 11 too high. 25 are within 6%, and the worst is 9% off. Of 24 differences of 20 cm⁻¹ or more between like bands, 19 have the right sign, and their median error is 60%. 2 more measured bands couldn't be matched with a calculated one. 1 hadn't finished, and couldn't turn the verdict. That missed our marks, which were a median of 2.5%, nine in ten within 6%, four signs in five, and differences to 50%.", "Intensities weren't checked on surfaces. In 21 measured bands of 8 small gases, r²SCAN+rVV10's are a median 18% off, and lie between 0.7 and 1.6 times the measured ones, which are themselves unsure by 10 to 20%.", "On 10 structures, letting one more shell of atoms move moved the bands above 1200 cm⁻¹ by a median of under 0.1% (at most 0.9%), and moved or split the lower ones by a median 0.7% (at most 7.4%). The former's intensities of over 10 km/mol changed by a median of under 1% (at most 87%).", "On 10 structures, a cutoff of 800 eV with finer grids (or on a metal a finer k-mesh and semicore shells) moved the bands above 1200 cm⁻¹ by a median 0.4% (at most 0.9%), and moved or split the lower ones by a median 0.2% (at most 2.1%). The former's intensities of over 10 km/mol changed by a median 3% (at most 25%).", "Wavenumbers are unscaled, and are for this one structure at rest, with its periodic images moving in phase. Overtones, Fermi resonances, line widths, temperature, other conformers and sites, and coupling to groups that are held are all left out."], "on_this_surface": {"moving_atoms": "Si₈H₈", "modes_given": "24 of 48", "bands": [{"assignment": "Si–H stretch of SiH on three O", "at": "Si73 Si74 Si75 Si76 Si81 Si82 Si83 Si84", "modes": 8, "harmonic_per_cm": {"r²SCAN+rVV10": 2298, "rev-vdW-DF2": 2233, "PBEsol": 2230}, "range_per_cm": [2279, 2310], "by_field_per_cm": {"normal": 2301, "in_plane": 2292}, "with_anharmonicity_per_cm": 2221, "harmonic_with_D_per_cm": 1654, "normal_intensity_km_per_mol": {"r²SCAN+rVV10": 310, "rev-vdW-DF2": 260, "PBEsol": 230}, "in_plane_intensity_km_per_mol": {"PBEsol": 140}, "bond_Å": {"r²SCAN+rVV10": 1.468, "rev-vdW-DF2": 1.478, "PBEsol": 1.482}, "force_constant_eV_per_Å2": 17.7}, {"assignment": "bend of SiH on three O", "at": "Si73 Si74 Si75 Si76 Si81 Si82 Si83 Si84", "mixed_with": "motion of the slab's own bonds (16%)", "modes": 16, "harmonic_per_cm": {"r²SCAN+rVV10": 857, "rev-vdW-DF2": 820, "PBEsol": 810}, "range_per_cm": [847, 895], "by_field_per_cm": {"normal": 884, "in_plane": 857}, "normal_intensity_km_per_mol": {"r²SCAN+rVV10": 56, "rev-vdW-DF2": 52, "PBEsol": 48}, "in_plane_intensity_km_per_mol": {"PBEsol": 4100}}], "agreement": "rev-vdW-DF2's wavenumbers lie a mean 3.6% below r²SCAN+rVV10's. PBEsol's wavenumbers lie a mean 4.2% below r²SCAN+rVV10's.", "positions_Å": "Si73 5.03 7.35 11.09; Si74 16.21 -2.17 11.09; Si75 8.75 4.18 11.09; Si76 12.48 1.00 11.09; Si81 20.07 -0.45 11.57; Si82 16.35 2.72 11.57; Si83 8.89 9.07 11.57; Si84 12.62 5.90 11.57; H97 5.07 7.86 12.47; H98 16.25 -1.65 12.47; H99 8.79 4.69 12.47; H100 12.52 1.52 12.47; H101 19.89 -0.99 12.92; H102 16.16 2.18 12.92; H103 8.71 8.53 12.92; H104 12.44 5.35 12.92"}, "run_times": ["r²SCAN+rVV10 relaxation in VASP, after a rough warm-up in PBEsol (104 atoms): 597 s on 32 vCPUs (Intel Xeon).", "r²SCAN+rVV10 force constants and dipole derivatives by finite differences in VASP, after a rough warm-up in PBEsol, 2 runs (104 atoms): 1,896 to 2,722 s each on 32 vCPUs (AMD EPYC).", "rev-vdW-DF2 relaxation in VASP, after a rough warm-up in PBEsol (104 atoms): 1,334 s on 16 vCPUs (AMD EPYC).", "rev-vdW-DF2 force constants and dipole derivatives by finite differences in VASP, after a rough warm-up in PBEsol, 2 runs (104 atoms): 1,151 to 1,503 s each on 16 vCPUs (AMD EPYC).", "PBEsol relaxation in VASP, after a rough warm-up in PBEsol (104 atoms): 503 s on 16 vCPUs (AMD EPYC).", "PBEsol force constants and dipole derivatives by finite differences in VASP, after a rough warm-up in PBEsol, 2 runs (104 atoms): 669 to 683 s each on 16 vCPUs (AMD EPYC, Intel Xeon).", "PBEsol Born charges by perturbation theory in VASP, after a rough warm-up in PBEsol (104 atoms): 2,985 s on 16 vCPUs (AMD EPYC)."]}